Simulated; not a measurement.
{"formula": "SrAl2O4", "space_group": "C2", "property": "Raman spectrum", "method": {"name": "harmonic modes at Γ, from force constants, Born charges and Raman tensors by perturbation theory in r²SCAN, with Placzek's formula for a powder's areas at 532 nm and 300 K, off resonance", "program": "The DFT code, with our own scripts for the modes, their symmetries and their areas", "known_error": "In our tests on 40 insulators, half of 110 measured Raman lines were met within 1.4%, and nine in ten within 7%; the line of largest area was the one that is measured strongest in 8 of 10 crystals (whose spectra we took from memory), and no efficiency was set against a measured one."}, "notes": ["Strongest means of largest area. Widths aren't calculated, and a narrow line may stand taller.", "Only a few kinds of bond are examined in naming a mode's motion, so it may also stretch others.", "Stability away from Γ wasn't calculated.", "The remaining notes are on the crystal's structure and ground state.", "The gap in r²SCAN is typically 20 to 30% too narrow, by our tests."], "caution": "The crystal's structure or ground state is in some doubt; see the notes after the results.", "structure": {"cell": {"a": 8.974, "b": 5.069, "c": 8.502, "beta": 93.64}, "sites": [["Sr", "4c", 0.0126, 0, 0.2413], ["Al", "4c", 0.1659, 0.4799, 0.5529], ["Al", "4c", 0.1671, 0.5339, 0.9437], ["O", "2a", 0, 0.6722, 0], ["O", "2b", 0, 0.3044, 0.5], ["O", "4c", 0.1667, 0.6128, 0.7434], ["O", "4c", 0.1735, 0.1909, 0.9699], ["O", "4c", 0.1867, 0.7507, 0.4295]], "relaxed_in": "r²SCAN", "starting_structure": "a calculated one from the Materials Project"}, "values": {"lines_allowed_by_symmetry": 39, "strongest_line_cm-1": 459, "strongest_line_percent_of_area": 39, "strongest_line_efficiency_1e-9_per_cm_per_sr": 26, "total_efficiency_1e-9_per_cm_per_sr": 66, "lines": [{"frequency_cm-1": 72, "symmetry": "B", "area_percent_of_strongest": 9, "kinetic_energy_and_motion": "O 50%, Sr 36%"}, {"frequency_cm-1": 94, "symmetry": "A", "area_percent_of_strongest": 10, "kinetic_energy_and_motion": "Sr 87%"}, {"frequency_cm-1": 97, "symmetry": "B", "area_percent_of_strongest": 3, "kinetic_energy_and_motion": "O 62%, Sr 20%, Al 18%"}, {"frequency_cm-1": 116, "symmetry": "A", "area_percent_of_strongest": 25, "kinetic_energy_and_motion": "O 57%, Sr 23%, Al 20%"}, {"frequency_cm-1": 117, "symmetry": "B", "area_percent_of_strongest": 12, "kinetic_energy_and_motion": "Sr 96%"}, {"frequency_cm-1": 145, "symmetry": "B", "area_percent_of_strongest": 10, "kinetic_energy_and_motion": "O 72%"}, {"frequency_cm-1": 153, "symmetry": "A", "area_percent_of_strongest": 12, "kinetic_energy_and_motion": "O 54%, Sr 33%"}, {"frequency_cm-1": 172, "symmetry": "A", "area_percent_of_strongest": 2, "kinetic_energy_and_motion": "Sr 80%, O 16%"}, {"frequency_cm-1": 177, "symmetry": "A", "area_percent_of_strongest": 9, "kinetic_energy_and_motion": "O 59%, Sr 27%"}, {"frequency_cm-1": 194, "symmetry": "B", "area_percent_of_strongest": 3, "kinetic_energy_and_motion": "Sr 44%, O 38%, Al 18%"}, {"frequency_cm-1": 241, "symmetry": "A", "area_percent_of_strongest": 8, "kinetic_energy_and_motion": "O 77%, Al 20%"}, {"frequency_cm-1": 250, "symmetry": "B", "area_percent_of_strongest": 4, "kinetic_energy_and_motion": "O 67%, Al 30%"}, {"frequency_cm-1": 272, "symmetry": "A", "area_percent_of_strongest": 4, "kinetic_energy_and_motion": "O 83%, Al 16%"}, {"frequency_cm-1": 277, "symmetry": "B", "area_percent_of_strongest": 2, "kinetic_energy_and_motion": "O 88%"}, {"frequency_cm-1": 308, "symmetry": "A", "area_percent_of_strongest": 2, "kinetic_energy_and_motion": "Al 49%, O 48%"}, {"frequency_cm-1": 352, "symmetry": "B", "area_percent_of_strongest": 4, "kinetic_energy_and_motion": "O 78%, Al 22%"}, {"frequency_cm-1": 361, "symmetry": "B", "area_percent_of_strongest": 1, "kinetic_energy_and_motion": "O 84%, Al 15%"}, {"frequency_cm-1": 390, "symmetry": "A", "area_percent_of_strongest": 3, "kinetic_energy_and_motion": "O 75%, Al 25%"}, {"frequency_cm-1": 400, "symmetry": "B", "area_percent_of_strongest": "<1", "kinetic_energy_and_motion": "O 70%, Al 29%"}, {"frequency_cm-1": 419, "symmetry": "A", "area_percent_of_strongest": 2, "kinetic_energy_and_motion": "Al 52%, O 48%"}, {"frequency_cm-1": 427, "symmetry": "B", "area_percent_of_strongest": 2, "kinetic_energy_and_motion": "O 61%, Al 39%"}, {"frequency_cm-1": 439, "symmetry": "A", "area_percent_of_strongest": 5, "kinetic_energy_and_motion": "O 63%, Al 36%"}, {"frequency_cm-1": 440, "symmetry": "B", "area_percent_of_strongest": 2, "kinetic_energy_and_motion": "Al 52%, O 47%"}, {"frequency_cm-1": 459, "symmetry": "A", "area_percent_of_strongest": 100, "kinetic_energy_and_motion": "O 87%"}, {"frequency_cm-1": 490, "symmetry": "A", "area_percent_of_strongest": 2, "kinetic_energy_and_motion": "O 82%, Al 18%"}, {"frequency_cm-1": 584, "symmetry": "B", "area_percent_of_strongest": 1, "kinetic_energy_and_motion": "Al 60%, O 40%"}, {"frequency_cm-1": 585, "symmetry": "A", "area_percent_of_strongest": 2, "kinetic_energy_and_motion": "Al 75%, O 25%; stretches Al–O"}, {"frequency_cm-1": 643, "symmetry": "A", "area_percent_of_strongest": 1, "kinetic_energy_and_motion": "Al 65%, O 35%; stretches Al–O"}, {"frequency_cm-1": 648, "symmetry": "A", "area_percent_of_strongest": "<1", "kinetic_energy_and_motion": "Al 71%, O 28%; stretches Al–O"}, {"frequency_cm-1": 658, "symmetry": "B", "area_percent_of_strongest": "<1", "kinetic_energy_and_motion": "Al 64%, O 36%; stretches Al–O"}, {"frequency_cm-1": 684, "symmetry": "B", "area_percent_of_strongest": "<1", "kinetic_energy_and_motion": "Al 55%, O 45%; stretches Al–O"}, {"frequency_cm-1": 779, "symmetry": "B", "area_percent_of_strongest": 2, "kinetic_energy_and_motion": "O 80%, Al 20%; stretches Al–O"}, {"frequency_cm-1": 797, "symmetry": "B", "area_percent_of_strongest": 3, "kinetic_energy_and_motion": "O 79%, Al 21%; stretches Al–O"}, {"frequency_cm-1": 814, "symmetry": "A", "area_percent_of_strongest": 3, "kinetic_energy_and_motion": "O 72%, Al 28%; stretches Al–O"}, {"frequency_cm-1": 835, "symmetry": "B", "area_percent_of_strongest": 2, "kinetic_energy_and_motion": "O 73%, Al 27%; stretches Al–O"}, {"frequency_cm-1": 843, "symmetry": "A", "area_percent_of_strongest": 1, "kinetic_energy_and_motion": "O 71%, Al 29%; stretches Al–O"}, {"frequency_cm-1": 860, "symmetry": "B", "area_percent_of_strongest": "<1", "kinetic_energy_and_motion": "O 79%, Al 21%; stretches Al–O"}, {"frequency_cm-1": 882, "symmetry": "B", "area_percent_of_strongest": "<1", "kinetic_energy_and_motion": "O 86%; stretches Al–O"}, {"frequency_cm-1": 923, "symmetry": "A", "area_percent_of_strongest": "<1", "kinetic_energy_and_motion": "O 79%, Al 21%; stretches Al–O"}], "optical_modes_by_where_symmetry_allows_them": {"Raman and infrared": "19A + 20B"}, "mean_electronic_permittivity": 2.75}, "ground_state": {"method": "r²SCAN", "program": "dft", "energy_above_hull_meV_per_atom": 15, "magnetic_order": "none"}, "notes_on_the_results": {"notes": ["In the vibration at 459 cm⁻¹, with the largest move of an atom taken as 0.1 Å, the first-order changes of length include +0.02 to +0.04 Å for Al–O (1.74 to 1.77 Å long, and changing most at 1.76) and −0.10 to +0.02 Å for Sr–O (2.51 to 2.96 Å long, and changing most at 2.51).", "For the three strongest lines, the sites with at least 15% of the kinetic energy are: O5 (39%) and O4 (22%) in the A line at 459 cm⁻¹; O5 (33%), Sr (23%) and Al1 (16%) in the A line at 116 cm⁻¹; Sr (96%) in the B line at 117 cm⁻¹. An element's sites are numbered in the structure's order.", "Polar modes are given at their transverse frequencies, with only the Raman area that is scattered within about 15 cm⁻¹ of those. Their longitudinal and oblique waves scatter at other frequencies, up to 946 cm⁻¹, and are left out of the lines, the total and the shares.", "The remaining notes are on the crystal's structure and ground state.", "The crystal lies 15 meV per atom above another structure of this formula, a measured one (COD 2002284) in space group P2_1."]}, "run_times": {"this_property": ["r²SCAN DFPT Γ-point phonons, permittivity and Born charges with their ground state (14 atoms, 48 k-points, further k-points of its own for the field's response): 35 s on 16 vCPUs (AMD EPYC).", "r²SCAN DFPT Raman tensors and χ⁽²⁾ with their ground state (14 atoms, 18 k-points, 75-point k-mesh for the density and further k-points of its own for the field's response): 39 s on 16 vCPUs (AMD EPYC).", "Together these used 20 vCPU-minutes."]}}